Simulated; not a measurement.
{"formula": "BaMo3O10", "space_group": "P2_1/c", "property": "point defect", "of": {"defect": "Nb on Mo's site", "site": ["Mo", "4e", 0.3296, 0.6473, 0.6348]}, "method": {"name": "DD-RSH-CAM supercell at one k-point, with the atoms held where r²SCAN left them after a search in PBEsol, and corrected for its size", "program": "VASP 6.6.1, with our DFT code for the band gap and the permittivities, and pydefect 0.10.1 for the correction", "known_error": "Four deep acceptors' levels were 0.4 to 1.2 eV deeper than measured."}, "notes": ["VASP then ran DD-RSH-CAM on five of the defect's structures and on the perfect cell, with the atoms held. Those are the states that were stable in r²SCAN or might become so, with any other spin that lay lowest in PBEsol but that neither of the two could hold, and the hybrid hasn't tested any other charge. The valence-band top is the perfect cell's highest level, moved by r²SCAN's step from its k-point to the true top, and the gap of 4.9 eV is DD-RSH-CAM's by our DFT code. DD-RSH-CAM's share of exact exchange falls from 100% at short range to 23% at long range, which is the inverse of the crystal's electronic permittivity, and is half way between at 0.4 Å. Where a band edge is made of d levels whose shell isn't full, DD-RSH-CAM's gap can be far too wide: by 1 to 3 eV in the monoxides from MnO to NiO (Liu et al., 2020, J. Phys.: Condens. Matter 32, 015502). In our tests it is 0.7 eV too wide in TiO₂, whose shell is empty, and in LiCoO₂, whose cobalt has no moment, it is 6.5 eV where HSE06 gives 4.2.", "Where Nb has a partly filled d or f shell, its levels are less sure, since its structures and spins come from semilocal functionals, and a hybrid too can misplace such a shell.", "This Nb has no valence electron left to give once the defect's charge is −1, so at +1 the further holes are on the host's atoms. Only the nearest neighbours are listed, so longer bonds may be left out.", "The remaining notes are on the crystal's structure and ground state.", "The gap in r²SCAN is typically 20 to 30% too narrow, by our tests."], "caution": "Some of these results are doubtful; see the notes after them.", "values": {"host_band_gap_eV": 4.95, "stable_charges": null, "transition_levels": [{"charges": "+2/+1", "above_valence_band_eV": null, "below_conduction_band_eV": null}, {"charges": "+1/-1", "above_valence_band_eV": null, "below_conduction_band_eV": null}]}, "structure": {"cell": {"a": 7.064, "b": 7.571, "c": 15.137, "beta": 106.35}, "sites": [["Ba", "4e", 0.1779, 0.1278, 0.3165], ["Mo", "4e", 0.2818, 0.137, 0.6002], ["Mo", "4e", 0.3296, 0.6473, 0.6348], ["Mo", "4e", 0.3479, 0.6276, 0.4148], ["O", "4e", 0.1069, 0.1468, 0.6607], ["O", "4e", 0.111, 0.6113, 0.6617], ["O", "4e", 0.1466, 0.1297, 0.4877], ["O", "4e", 0.189, 0.6152, 0.3066], ["O", "4e", 0.1961, 0.6359, 0.4909], ["O", "4e", 0.3439, 0.6128, 0.1195], ["O", "4e", 0.3663, 0.1205, 0.1149], ["O", "4e", 0.4332, 0.6394, 0.9157], ["O", "4e", 0.4318, 0.1128, 0.929], ["O", "4e", 0.4954, 0.135, 0.7577]], "relaxed_in": "r²SCAN", "starting_structure": "a calculated one from the Alexandria database"}, "ground_state": {"method": "r²SCAN", "program": "our DFT code", "energy_above_hull_meV_per_atom": 6, "magnetic_order": "none"}, "notes_on_the_results": {"notes": ["Charges from +3 to −1 were calculated, in a supercell of 112 atoms whose images lie 10.4 Å apart. There, at one mean-value k-point, away from Γ, VASP relaxed 19 defect structures with PBEsol, and then, with r²SCAN, the best at each charge that the defect held. A relaxation stops, often at its first step in the second functional, once it is predicted to gain under 4 meV more in the first or 8 meV in the second, and that gain is counted. One that runs out of steps may have up to 50 meV left. The size correction (after Kumagai and Oba) uses a static permittivity of 10 to 39 by axis. Of three sites it is on the one that is lowest at a charge of −1, by 0.29 and 0.39 eV in PBEsol. Its other charges were started only there, and on another site its levels may differ.", "The study in r²SCAN has these doubts. At a charge of +1, but for the move of the valence-band top to HSE06's, holes are bound hardly more deeply than in the perfect crystal, if at all, and may lie on the host. So that charge isn't counted. Whether a charge more positive than −1 is stable isn't known, since that turns on an energy that this method can't give. The hybrid ran only on its structures, so a level beside a charge of +1 isn't settled here either.", "As the Fermi level rises through the gap, the defect's charge seems to go from +2 to +1, then −1. (+2/+1) isn't settled, and came out 2.27 eV above the valence-band top and 2.68 eV below the conduction-band bottom. (+1/−1) isn't settled, and came out 2.55 eV above the valence-band top and 2.40 eV below the conduction-band bottom. It takes more than one electron at once, but there the charge 0 lies 0.06 eV higher, so near that a negative U isn't shown.", "Counting from the valence-band top, the study from r²SCAN's energies, in HSE06's gap of 3.8 eV, has (+3/+2) at 0.27 eV; (+2/+1) at 1.34 eV; (+1/−1) at 1.46 eV. That puts (+3/+2) 3.49 eV, (+2/+1) 2.42 eV and (+1/−1) 2.31 eV below HSE06's conduction-band bottom. Not all of that study's levels are settled.", "At a charge of −1, it has 4 O at 1.81 to 2.10 Å, where Mo had 4 O at 1.73 to 2.08 Å. At a charge of +1, it has 6 O at 1.80 to 2.19 Å, where Mo had 6 O at 1.73 to 2.18 Å, and one O atom has moved 1.2 Å towards the defect's site, and two O have formed a bond of 1.46 Å. At a charge of +2, with one unpaired electron and 88% of the atoms' spin on two O, it has 5 O at 1.80 to 2.19 Å, where Mo had 6 O at 1.73 to 2.18 Å (of which 1 O is now 2.32 Å away), and lies 0.4 Å off the site, and one O atom has moved 1.4 Å towards the defect's site, and two O have formed a bond of 1.33 Å.", "At a charge of +3, DD-RSH-CAM leaves a force of 5.2 eV/Å, net of any in the perfect cell, on an atom of a localised state that misses being stable by 0.04 eV, so that state might gain up to some tenths of an eV by relaxing."]}, "run_times": {"this_property": ["Our DFT code, r²SCAN DFPT permittivity and Born charges with their ground state (56 atoms, 24 k-points, further k-points of its own for the field's response): 52 s on 16 vCPUs (AMD EPYC).", "Our DFT code, RPA@r²SCAN dielectric matrix at one q-point with its ground state (56 atoms, 2 k-points, 3,240 empty bands, 100 eV screening cutoff): 5.2 min on 16 vCPUs (AMD EPYC).", "Our DFT code, DD-RSH-CAM single point (56 atoms, 18 k-points): 6.8 min on 32 vCPUs (Intel Xeon).", "Our DFT code, DD-RSH-CAM's screened stand-in single point with band energies (56 atoms, 18 k-points, bands at 2 k-points): 11 min on 32 vCPUs (AMD EPYC).", "Our DFT code, r²SCAN single point (56 atoms, 18 k-points): 12 s on 16 vCPUs (AMD EPYC).", "Our DFT code, HSE06 single point with band energies (56 atoms, 18 k-points, bands at 2 k-points): 11 min on 32 vCPUs (AMD EPYC).", "Our DFT code, r²SCAN single point with band energies (56 atoms, 24 k-points, bands at 4 k-points): 20 s on 16 vCPUs (AMD EPYC).", "Our DFT code, r²SCAN DFPT Γ-point phonons, permittivity and Born charges with their ground state (56 atoms, 24 k-points, further k-points of its own for the field's response): 6.3 min on 16 vCPUs (AMD EPYC).", "pydefect, finite-size charge corrections, 24 runs: 2 to 4 s each on 4 vCPUs, summing to 73 s.", "Its runs, timed or not, include those on the perfect crystal, and the semilocal search for the defect's structures."]}}